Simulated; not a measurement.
{"formula": "MoC3OS2Cl7", "space_group": "Pc", "property": "band gap", "method": {"name": "HSE06, without phonons or spin–orbit coupling", "program": "dft", "known_error": "In our one test on a magnet of a 4d or 5d metal HSE06's gap was about 2 eV wider than the measured one, and in 44 magnetic insulators of 3d metals it missed by 0.7 eV on average."}, "notes": ["The least direct gap is taken within one spin.", "An atomic sphere holds only a third to three quarters of a 4d or 5d ion's spin.", "Coordinates of k are in the reciprocal axes of the conventional cell.", "The remaining notes are on the crystal's structure and ground state.", "r²SCAN+U+rVV10 can choose the wrong magnetic order, or give one to a crystal that really has none.", "A U can give moments to a compound with one d electron that really has none, as it does the metal SrVO₃, and VO₂, whose ions really pair."], "caution": "The crystal's structure or ground state is in some doubt; see the notes after the results.", "structure": {"cell": {"a": 8.227, "b": 9.825, "c": 8.111, "beta": 108.6}, "sites": [["Mo", "2a", 0, 0.2311, 0], ["C", "2a", 0.3794, 0.3147, 0.6447], ["C", "2a", 0.5205, 0.3414, 0.5901], ["C", "2a", 0.5885, 0.2274, 0.5338], ["O", "2a", 0.976, 0.3606, 0.8649], ["S", "2a", 0.3149, 0.1504, 0.642], ["S", "2a", 0.498, 0.074, 0.5475], ["Cl", "2a", 0.0367, 0.3264, 0.2758], ["Cl", "2a", 0.2655, 0.4343, 0.7068], ["Cl", "2a", 0.3021, 0.1911, 0.1035], ["Cl", "2a", 0.6033, 0.4997, 0.5924], ["Cl", "2a", 0.7162, 0.1851, 0.9919], ["Cl", "2a", 0.7496, 0.2327, 0.4495], ["Cl", "2a", 0.9839, 0.0349, 0.8289]], "relaxed_in": "r²SCAN+U+rVV10 (U = 2.7 eV on Mo)", "starting_structure": "a measured one from the Crystallography Open Database"}, "values": {"band_gap_eV": 2.42, "gap_type": "indirect", "valence_top_at": "zone-boundary point k = (0.5, 0.5, 0)", "conduction_bottom_at": "Γ", "least_direct_gap_eV": 2.46, "least_direct_gap_at": "Γ", "sizes_of_the_largest_moments_within_atomic_spheres_μB": {"Mo": 0.38}}, "ground_state": {"method": "r²SCAN+U+rVV10", "program": "dft", "energy_above_hull_meV_per_atom": 121, "band_gap_eV": 2.13, "magnetic_order": "ferromagnetic", "kind_of_order_is_decided_in_this_method": false}, "notes_on_the_results": {"notes": ["Both edges belong to the majority spin.", "The remaining notes are on the crystal's structure and ground state.", "Its volume ends 5% smaller than in the measured structure from which it began. The calculation leaves out thermal and zero-point expansion.", "The magnetic order is undecided, since the lowest states are too close to rank with confidence.", "The gap in r²SCAN+U+rVV10 may be too narrow, but a U on Mo or W can also open a gap in a crystal that is really a metal."]}, "run_times": {"this_property": ["HSE06 single point with band energies, 2 runs (28 atoms, 20 k-points, bands at 6 k-points, spin-polarised): 52 to 85 s each on 32 vCPUs.", "PBEsol+U single point, 2 runs (28 atoms, 6 k-points, spin-polarised): 21 to 26 s each on 4 vCPUs (Intel Xeon).", "PBEsol+U search for the lowest filling of the orbitals (28 atoms, 6 k-points, spin-polarised, light settings): 80 s on 4 vCPUs (Intel Xeon).", "Together these used 82 vCPU-minutes."]}}